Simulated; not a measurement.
{"formula": "WNi5Ir4", "space_group": "P-1", "property": "plasma frequency and Fermi velocity", "method": {"name": "r²SCAN", "program": "The DFT code and BoltzTraP2 26.3.1", "known_error": "In our tests on 28 metals, its plasma frequencies missed the measured ones by 13% in the median and were mostly too high, most of all in the magnets Fe and FeSn, at 1.7 and 2.6 times the measured."}, "notes": ["BoltzTraP2 interpolated the bands from 6337 irreducible k-points. The sums over the Fermi surface are at 300 K, without spin–orbit coupling. The plasma frequency is Drude's, unscreened. All electrons are taken to have one mean free path λ, which isn't calculated. Correlations that make electrons heavier are left out.", "These are the figures of the magnetic order that is given, and can change much with that order."], "caution": "The crystal's structure or ground state is in some doubt; see the notes after the results.", "values": {"plasma_frequency_eV": 3.78, "rms_fermi_velocity_1e5_m_per_s": 2.71, "resistivity_times_mean_free_path_1e-16_ohm_m2": 10.3, "lowest_plasma_frequency_eV": 3.06, "highest_plasma_frequency_eV": 4.5, "resistivity_times_mean_free_path_along_best_axis_1e-16_ohm_m2": 7.83, "resistivity_times_mean_free_path_along_worst_axis_1e-16_ohm_m2": 14.3, "spin_polarisation_of_current_percent": -15}, "structure": {"cell": {"a": 4.476, "b": 5.177, "c": 5.925, "alpha": 77.16, "beta": 74.75, "gamma": 75.2}, "sites": [["W", "1a", 0, 0, 0], ["Ni", "1c", 0, 0.5, 0], ["Ni", "2i", 0.2036, 0.7936, 0.5971], ["Ni", "2i", 0.401, 0.6037, 0.1941], ["Ir", "2i", 0.1977, 0.3045, 0.6032], ["Ir", "2i", 0.391, 0.1092, 0.2044]], "relaxed_in": "r²SCAN", "starting_structure": "a calculated one from the Alexandria database"}, "ground_state": {"method": "r²SCAN", "program": "dft", "energy_above_hull_meV_per_atom": 101, "magnetic_order": "ferromagnetic"}, "notes_on_the_results": {"notes": ["The plasma frequency is 4.50 eV at 6° from b, 3.64 at 24° from the normal to the bc plane and 3.06 at 18° from [101], with a root mean square of 3.78.", "The resistivity times λ is 7.83 × 10⁻¹⁶ Ω m² at 6° from b, 10.7 at 25° from [10−1] and 14.3 at 17° from [101], with a harmonic mean of 10.3.", "The mean plasma frequency is 2.46 eV for the majority spin and 2.87 eV for the minority spin, which add in squares. In these sums the two spins have 0.49 and 0.45 states per eV and atom, with root-mean-square velocities of 2.44 and 2.98 × 10⁵ m/s. With one relaxation time, the current's spin polarisation is 15%, in favour of the minority spin.", "The remaining notes are on the crystal's structure and ground state.", "DFT often gives a metal weak moments that the real one lacks, so this one's may not be real."]}, "run_times": {"this_property": ["r²SCAN single point with band energies, 25 runs (10 atoms, 693 k-points, spin-polarised): from 27 s (bands at 452 k-points) to 97 s (bands at 453 k-points) on 16 vCPUs, summing to 25 min.", "BoltzTraP2, band interpolation and Boltzmann transport, 3 runs (10 atoms): from 5 s (20 bands, 309 irreducible k-points) to 22 s (21 bands, 2,185 irreducible k-points) on 4 vCPUs (AMD EPYC), summing to 34 s.", "BoltzTraP2, band interpolation and Boltzmann transport (10 atoms, 21 bands, 6,337 irreducible k-points): 79 s on 32 vCPUs (AMD EPYC).", "Together these used 7.5 vCPU-hours."]}}